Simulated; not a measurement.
{"series": "Mo adatoms on Pt(111), with a quarter monolayer of an adsorbate", "what_changes": "the adsorbate", "about": "These values are gathered from the members' own records, and the series may have further members that aren't given here. A pair of members is compared in the methods that have both. The methods disagree on it if two put it in opposite orders, each by more than any stated margin, and it's otherwise too close to tell if one is within that margin. Signs are counted likewise. A percentage is null where the mean size is within the margin. Agreement between methods doesn't show that they're right.", "quantities": [{"quantity": "barrier for hopping, in the easiest direction, in eV", "methods_and_checks": [{"for": ["none"], "about": "Plane-wave PAW in the DFT code. Sites and paths were searched on a learned potential that was corrected to each member's first method, and were converged in every semilocal one, while any hybrid's values are single points. A barrier for hopping is the highest saddle on the lowest route that was found from the adatom's lowest site to a copy of it, less that site's energy. On flat faces, mostly of metals, r²SCAN+rVV10's barriers have a median error of 26% against 87 measurements, which misses our mark of 20%."}, {"for": ["S", "Cl"], "about": "Plane-wave PAW in the DFT code. Sites and paths were searched on a learned potential that was corrected to each member's first method, and were converged in every semilocal one, while any hybrid's values are single points. A barrier for hopping is the highest saddle on the lowest route that was found from the adatom's lowest site to a copy of it, less that site's energy. On flat faces, mostly of metals, r²SCAN+rVV10's barriers have a median error of 26% against 87 measurements, which misses our mark of 20%. No strained, capped, alloyed or partly covered metal was among them."}], "members": [{"member": "none", "note": "Its own record lists a doubt.", "r²SCAN+rVV10": 0.416, "PBEsol": 0.427, "RPBE": 0.404}, {"member": "S", "note": "Its own record lists a doubt, and the adatom is only metastable on the surface.", "r²SCAN+rVV10": 0.584, "PBEsol": 0.608, "RPBE": 0.47}, {"member": "Cl", "note": "Its own record lists a doubt.", "PBEsol": 0.484, "r²SCAN+rVV10": 0.431}], "agreement": {"margin": 0.02, "all methods": {"on_each_member's_sign": {"agree": 3, "disagree": 0}, "on_each_pair's_order": {"agree": 2, "disagree": 0, "too_close_to_tell": 1}}, "PBEsol against r²SCAN+rVV10": {"on_each_member's_sign": {"agree": 3, "disagree": 0}, "on_each_pair's_order": {"agree": 2, "disagree": 0, "too_close_to_tell": 1}, "mean_difference": 0.0293, "mean_absolute_difference_as_percent_of_the_mean_size": 6.1, "mean_absolute_difference_in_changes_between_members_as_percent_of_their_mean_size": 25.0}, "RPBE against r²SCAN+rVV10": {"on_each_member's_sign": {"agree": 2, "disagree": 0}, "on_each_pair's_order": {"agree": 1, "disagree": 0}, "mean_difference": -0.063, "mean_absolute_difference_as_percent_of_the_mean_size": 12.6, "mean_absolute_difference_in_changes_between_members_as_percent_of_their_mean_size": 60.7}}}, {"quantity": "adsorption energy, in eV", "methods_and_checks": ["Plane-wave PAW in the DFT code. Sites and paths were searched on a learned potential that was corrected to each member's first method, and were converged in every semilocal one, while any hybrid's values are single points. An adsorption energy is from the clean slab and the free atom, and is negative where the atom binds. Against 26 measured adsorption energies of metal atoms, nearly all on metals, r²SCAN+rVV10's median error is 26% (0.53 eV; always guessing the measured median gives 15%), and it binds too strongly in 21. That misses our mark of 10%."], "members": [{"member": "none", "note": "Its own record lists a doubt.", "r²SCAN+rVV10": -4.503, "PBEsol": -5.442, "RPBE": -4.302}, {"member": "C", "note": "Its own record lists a doubt, and the adatom is only metastable on the surface.", "r²SCAN+rVV10": -4.701, "PBEsol": -5.765, "RPBE": -4.386}, {"member": "N", "note": "Its own record lists a doubt, and the adatom is only metastable on the surface. A rearranged structure has an adsorption energy of -5.23 eV in r²SCAN+rVV10.", "r²SCAN+rVV10": -4.95, "PBEsol": -5.859, "RPBE": -4.813}, {"member": "O", "note": "Its own record lists a doubt, and the adatom is only metastable on the surface. A rearranged structure has an adsorption energy of -8.60 eV in r²SCAN+rVV10.", "r²SCAN+rVV10": -3.065, "PBEsol": -3.447, "RPBE": -2.578}, {"member": "S", "note": "Its own record lists a doubt, and the adatom is only metastable on the surface.", "r²SCAN+rVV10": -4.135, "PBEsol": -5.078, "RPBE": -4.0}, {"member": "Cl", "note": "Its own record lists a doubt.", "PBEsol": -8.179, "r²SCAN+rVV10": -7.279}, {"member": "I", "note": "Its own record lists a doubt.", "PBEsol": -6.302, "r²SCAN+rVV10": -5.438}], "agreement": {"margin": 0.02, "all methods": {"on_each_member's_sign": {"agree": 7, "disagree": 0}, "on_each_pair's_order": {"agree": 21, "disagree": 0}}, "PBEsol against r²SCAN+rVV10": {"on_each_member's_sign": {"agree": 7, "disagree": 0}, "on_each_pair's_order": {"agree": 21, "disagree": 0}, "mean_difference": -0.857, "mean_absolute_difference_as_percent_of_the_mean_size": 17.6, "mean_absolute_difference_in_changes_between_members_as_percent_of_their_mean_size": 14.3}, "RPBE against r²SCAN+rVV10": {"on_each_member's_sign": {"agree": 5, "disagree": 0}, "on_each_pair's_order": {"agree": 10, "disagree": 0}, "mean_difference": 0.255, "mean_absolute_difference_as_percent_of_the_mean_size": 6.0, "mean_absolute_difference_in_changes_between_members_as_percent_of_their_mean_size": 20.3}}}]}